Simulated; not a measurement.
{"formula": "BiSbTe3", "space_group": "R3m", "property": "Mössbauer parameters", "of": {"nucleus": "121Sb"}, "method": {"name": "r²SCAN+rVV10", "program": "dft", "known_error": "In our tests its isomer shifts missed 16 measured ones by 0.5 mm/s on average, and its quadrupole couplings missed 83 measured ones of various elements, three of them Sb's, by 10% in the median."}, "notes": ["The parameters are for atoms at rest. Velocities are for the γ ray of 37.13 keV. The coupling is eQVzz, for the ground level's tabulated quadrupole moment Q of −543 mb (Stone, IAEA, INDC(NDS)-0833, 2021).", "The isomer shift is against InSb, from the density at the nucleus by a straight line that is fitted to the measured shifts of 16 sites. In our tests that line put InSb itself at +0.47 mm/s, and not at zero. How well it ranks similar crystals hasn't been tested.", "Spin–orbit coupling is left out, which can move the gradients at and beside Bi, Sb and Te. In our tests it moved some heavy elements' by next to nothing, and Bi's in Bi₂Se₃ by over half.", "The remaining notes are on the crystal's structure and ground state.", "Without spin–orbit coupling, the gap in r²SCAN+rVV10 of a compound of Pb, Bi or Po can be far wider than the real one, as it is in PbTe and Bi₂Te₃.", "With spin–orbit coupling a gap in r²SCAN+rVV10 is usually too narrow, so it needn't be nearer the real one than the gap without."], "structure": {"cell": {"a": 4.338, "c": 31.251}, "sites": [["Bi", "3a", 0, 0, 0], ["Sb", "3a", 0, 0, 0.2046], ["Te", "3a", 0, 0, 0.3893], ["Te", "3a", 0, 0, 0.6006], ["Te", "3a", 0, 0, 0.8181]], "relaxed_in": "r²SCAN+rVV10", "starting_structure": "a calculated one from the Materials Project"}, "values": {"sites": {"Sb": {"isomer_shift_mm_per_s": -6.3, "quadrupole_coupling_mm_per_s": -0.11, "Vzz_1e21_V_per_m2": 0.25, "asymmetry": 0, "Vzz_axis": "along c"}}}, "ground_state": {"method": "r²SCAN+rVV10", "program": "dft", "energy_above_hull_meV_per_atom": 2, "magnetic_order": "none"}, "notes_on_the_results": {"notes": ["By Löwdin's projections, Sb's valence shell holds 1.93 s and 2.73 p electrons, of which the p orbital along the axis of Vzz holds 0.91 electrons, and the two across it 0.91 each on average. These counts move charge from anions to cations, so they compare only between sites with like neighbours, and to about 0.03 electron. In our tests an imbalance of under 0.2 electron followed the gradient poorly. In a few test crystals an s electron was worth about −19 mm/s of shift, and a p electron +1."]}, "run_times": {"this_property": ["r²SCAN+rVV10 single point with electric field gradients (5 atoms, 338 k-points): 9 s on 4 vCPUs (AMD EPYC).", "r²SCAN+rVV10 single point (5 atoms, 338 k-points): 13 s on 4 vCPUs (AMD EPYC).", "Together these used 88 vCPU-seconds."]}}